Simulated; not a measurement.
{"material": "Zr2Si", "space_group": "I4/mcm (140)", "method": "Plane-wave PAW DFT in our DFT code, on a perfect, fully ordered crystal, which may really be disordered, or stable only at another pressure or temperature. The main method, r²SCAN, relaxed it at 0 K within its space group, and searched its primitive cell for a lower electronic or magnetic state. Its Fermi surface is in r²SCAN, PBEsol, LAK (the meta-GGA of Lebeda, Aschebrock and Kümmel), HSE06 and r²SCAN with spin–orbit coupling, all from that structure and any moments, with no further search. Spin–orbit coupling is left out unless it's named. The interpolated bands were cut into sheets at a row of energies, for a thermal mean at 295 K, and Chambers's formula was summed over the electrons' semiclassical orbits on them, without magnetic breakdown. Except in any section on phonons, the scattering isn't calculated. Every state is assumed to have either the same mean free path λ or the same relaxation time, whose size then cancels from the weak-field Hall coefficient. In r²SCAN with spin–orbit coupling the sheets are the program's coarser ones, since the run with the usual ones failed. The Hall tensors for assumed scattering in r²SCAN with spin–orbit coupling, at 295 K, and any bands' parts of them, come instead from further runs, in which our own code summed the weak-field limit of Chambers's formula over the sheets' triangles, with no orbits. Those sheets were cut at the usual accuracy, though in r²SCAN with spin–orbit coupling without the program's optional refinement.", "definitions": "The Hall tensor R is that of E = (R B) × J, and is negative for electrons. Its mean is a third of its trace. The Hall density is 1/|eR|, from that mean, and counts the carriers only for a single round pocket. ρλ is the resistivity times an equal path, and its mean is that of the mean conductivity. The Hall mobility is the size of the mean R over the mean resistivity, so in an anisotropic metal it mixes directions. It's left out where the anisotropy is extreme, or puts it above the mobility for every choice of axes. The ballistic conductance is per area of the named plane. x lies along a, y in the plane of a and b, and z at right angles to both.", "tests": "Our tests, as shares of a Hall tensor's largest component (or of 0.5e-10 m³/C, if that is more), for assumed scattering: in the main method, finer meshes and sheets moved about 4,000 metals' tensors at 0 K by a median 0.3%, about one in 100 by over 10%, and the worst by 56%. Our own sum over the triangles stands in for the orbits where the usual sheets failed, where ρλ differs over tenfold between directions, or where the tensors at 0 and 295 K lie very far apart. In PBEsol, VASP with BoltzTraP2 repeated 131 cells of up to 8 atoms within a median 2.5% for equal paths and 5% for equal times, though a tenth were over about 20% off, and the worst 73%. The finer settings moved the mean transverse magnetoresistance at 100 T nm by a median 0.3% of itself and up to 20%, where it's over 0.001%. HSE06's k-mesh is twice as coarse as the others', and neither it nor the phonons' meshes were tested.", "lab_check": "Our Hall coefficients missed their lab check, which was fixed beforehand for equal paths. In 15 nonmagnetic compounds at room temperature, two of them silicides and none an aluminide, the main method's differed from the measured ones by a median 59%, with one sign wrong, and 5 of 14 elements' signs were wrong too. For equal times the compounds' differed by 57%, with no sign wrong. With the phonons' own scattering they differed by 39%, with no sign wrong, in the 14 that gave a value. Most of the measurements are of films or were read off figures, and three doubtful ones were left out. Other studies of three of our worst misses, which we looked for only afterwards, differ from those used by up to tenfold and lie nearer to ours, so these figures may overstate our errors up to twofold.", "series": ["The Si–Zr system: Hall coefficients", "Crystals in I4/mcm with 2 Si and 4 X in the primitive cell: Hall coefficients", "Crystals in I4/mcm with 4 Zr and 2 X in the primitive cell: Hall coefficients"], "doubts": ["Some of these results are doubtful; see the notes after them."], "with_the_phonons'_scattering": {"method": "The linearised Boltzmann equation was solved at 295 K, at each functional's own 0 K lattice and without spin–orbit coupling, with harmonic phonons and their couplings from density-functional perturbation theory. It leaves out thermal expansion, anharmonicity, defects and all other scattering. The mean free path is ρλ over the resistivity, averaged over three axes.", "by_method": {"r²SCAN": {"Hall_coefficient_1e-10_m3_C": {"field along a": 1.71, "field along c": 16.6, "mean": 6.68}, "resistivity_uohm_cm": {"along a": 30.9, "along c": 11.9, "mean": 20.1}, "mean_free_path_nm": 9.44, "Hall_mobility_cm2_V_s": 33.0, "cell_lengths_A": [6.629, 6.629, 5.298]}}, "the_resistivity's_lab_check": "This method missed its lab check. At room temperature the main method differed from the measured phonon-limited resistivities of 10 compounds by a factor of 1.6 on average (7 too low). Studies of one compound can differ by 70%. It differed from 16 less certain values, most of which include defects' resistance, by a factor of 1.9 on average (15 too low)."}, "Hall_coefficient_at_295_K_for_assumed_scattering_1e-10_m3_C": {"r²SCAN": {"equal_mean_free_paths": {"field along a": -0.152, "field along c": 8.91, "mean": 2.87}, "equal_relaxation_times": {"field along a": 0.909, "field along c": 16.7, "mean": 6.17}}, "PBEsol": {"equal_mean_free_paths": {"field along a": 0.2, "field along c": 8.13, "mean": 2.85}, "equal_relaxation_times": {"field along a": 0.673, "field along c": 13.6, "mean": 4.97}}, "LAK": {"equal_mean_free_paths": {"field along a": -0.255, "field along c": 9.6, "mean": 3.03}, "equal_relaxation_times": {"field along a": 1.19, "field along c": 19.4, "mean": 7.26}}, "HSE06": {"equal_mean_free_paths": {"field along a": -0.408, "field along c": 10.9, "mean": 3.36}, "equal_relaxation_times": {"field along a": 1.24, "field along c": 21.4, "mean": 7.94}}, "r²SCAN with spin–orbit coupling": {"equal_mean_free_paths": {"field along a": -0.181, "field along c": 8.95, "mean": 2.86}, "equal_relaxation_times": {"field along a": 0.825, "field along c": 16.6, "mean": 6.1}}}, "its_mean_for_equal_paths": {"sign": "All 5 methods with a value have it positive, though they share that assumption.", "range_across_methods_1e-10_m3_C": 0.51, "as_percent_of_their_mean_size": 17.0}, "from_that_mean": {"r²SCAN": {"sign": "as of holes", "Hall_density_1e22_per_cm3": 2.18, "Hall_density_per_atom": 0.422, "Hall_mobility_for_each_nm_of_path_cm2_V_s": 1.49}, "PBEsol": {"sign": "as of holes", "Hall_density_1e22_per_cm3": 2.19, "Hall_density_per_atom": 0.426, "Hall_mobility_for_each_nm_of_path_cm2_V_s": 1.54}, "LAK": {"sign": "as of holes", "Hall_density_1e22_per_cm3": 2.06, "Hall_density_per_atom": 0.4, "Hall_mobility_for_each_nm_of_path_cm2_V_s": 1.52}, "HSE06": {"sign": "as of holes", "Hall_density_1e22_per_cm3": 1.86, "Hall_density_per_atom": 0.36, "Hall_mobility_for_each_nm_of_path_cm2_V_s": 1.66}, "r²SCAN with spin–orbit coupling": {"sign": "as of holes", "Hall_density_1e22_per_cm3": 2.18, "Hall_density_per_atom": 0.423, "Hall_mobility_for_each_nm_of_path_cm2_V_s": 1.48}}, "by_band_in_r²SCAN_for_equal_paths": {"about": "The bands near the Fermi level, upwards in energy, but for those with next to no part. Two that a screw axis sticks together on a face of the zone count as one.", "bands": [{"percent_of_the_conductivity": 0.1, "part_of_the_mean_Hall_coefficient_1e-10_m3_C": 0.084}, {"percent_of_the_conductivity": 6.9, "part_of_the_mean_Hall_coefficient_1e-10_m3_C": 2.15}, {"percent_of_the_conductivity": 41.3, "part_of_the_mean_Hall_coefficient_1e-10_m3_C": 6.5}, {"percent_of_the_conductivity": 51.8, "part_of_the_mean_Hall_coefficient_1e-10_m3_C": -5.87}]}, "magnetoresistance": {"about": "The rise of the resistivity in a field, in % and to no finer than 0.001, for equal paths. It depends only on the field times the path. A mean is over fields and currents along x, y and z. These values have no lab check.", "transverse_mean": {"r²SCAN": {"100 T nm": 2.1, "1000 T nm": 64.0}, "PBEsol": {"100 T nm": 2.0, "1000 T nm": 62.0}, "LAK": {"100 T nm": 2.2, "1000 T nm": 67.0}, "HSE06": {"100 T nm": 2.3, "1000 T nm": 68.0}, "r²SCAN with spin–orbit coupling": {"100 T nm": 2.0, "1000 T nm": 64.0}}, "longitudinal_mean": {"r²SCAN": {"100 T nm": 0.82, "1000 T nm": 13.0}, "PBEsol": {"100 T nm": 0.84, "1000 T nm": 12.0}, "LAK": {"100 T nm": 0.82, "1000 T nm": 14.0}, "HSE06": {"100 T nm": 0.84, "1000 T nm": 15.0}, "r²SCAN with spin–orbit coupling": {"100 T nm": 0.8, "1000 T nm": 13.0}}, "in_r²SCAN_at_100_T_nm": {"field along x": {"current along x": 1.1, "current along y": 2.4, "current along z": 2.6}, "field along y": {"current along x": 2.4, "current along y": 1.1, "current along z": 2.6}, "field along z": {"current along x": 1.1, "current along y": 1.1, "current along z": 0.27}}}, "Fermi_surface": {"r²SCAN": {"rho_lambda_1e-16_ohm_m2": {"along a": 28.5, "along c": 11.7, "mean": 19.3}, "mean_speed_1e5_m_s": 4.98, "ballistic_conductance_1e15_S_m2": {"(001)": 0.524, "(100)": 0.295, "(110)": 0.291, "(101)": 0.46, "(111)": 0.422}}, "PBEsol": {"rho_lambda_1e-16_ohm_m2": {"along a": 26.7, "along c": 11.4, "mean": 18.5}, "mean_speed_1e5_m_s": 4.62, "ballistic_conductance_1e15_S_m2": {"(001)": 0.538, "(100)": 0.312, "(110)": 0.307, "(101)": 0.477, "(111)": 0.44}}, "LAK": {"rho_lambda_1e-16_ohm_m2": {"along a": 30.0, "along c": 12.0, "mean": 20.0}, "mean_speed_1e5_m_s": 5.08, "ballistic_conductance_1e15_S_m2": {"(001)": 0.509, "(100)": 0.282, "(110)": 0.28, "(101)": 0.446, "(111)": 0.408}}, "HSE06": {"rho_lambda_1e-16_ohm_m2": {"along a": 31.5, "along c": 11.8, "mean": 20.3}, "mean_speed_1e5_m_s": 5.69, "ballistic_conductance_1e15_S_m2": {"(001)": 0.511, "(100)": 0.27, "(110)": 0.271, "(101)": 0.444, "(111)": 0.405}}, "r²SCAN with spin–orbit coupling": {"rho_lambda_1e-16_ohm_m2": {"along a": 28.5, "along c": 11.7, "mean": 19.3}, "mean_speed_1e5_m_s": 4.94, "ballistic_conductance_1e15_S_m2": {"(001)": 0.522, "(100)": 0.295, "(110)": 0.291, "(101)": 0.459, "(111)": 0.421}}}, "at_0_K": {"Hall_coefficient_1e-10_m3_C": {"r²SCAN": {"equal_mean_free_paths": {"field along a": -0.671, "field along c": 8.39, "mean": 2.35}, "equal_relaxation_times": {"field along a": 0.929, "field along c": 16.6, "mean": 6.15}}}, "largest_change_of_a_component_with_finer_meshes_and_sheets_in_r²SCAN": {"equal_mean_free_paths": {"1e-10_m3_C": 0.004, "percent_of_the_largest_component": 0.0}, "equal_relaxation_times": {"1e-10_m3_C": 0.031, "percent_of_the_largest_component": 0.2}}}, "copper_calculated_likewise": {"Hall_coefficient_at_295_K_1e-10_m3_C": {"with_the_phonons'_scattering": {"r²SCAN": -0.399, "PBEsol": -0.389, "RPBE": -0.477}, "equal_mean_free_paths": {"r²SCAN": -0.357, "PBEsol": -0.358, "LAK": -0.35, "HSE06": -0.375}, "equal_relaxation_times": {"r²SCAN": -0.452, "PBEsol": -0.453, "LAK": -0.444, "HSE06": -0.472}}, "transverse_magnetoresistance_at_100_T_nm_percent": {"r²SCAN": 0.027, "PBEsol": 0.027, "LAK": 0.027, "HSE06": 0.028}}, "structure_in_r²SCAN": {"conventional_cell": {"lengths_A": [6.6291, 6.6291, 5.2977], "angles_deg": [90.0, 90.0, 90.0]}, "primitive_vectors_A": [[-3.3145, 3.3145, 2.6488], [3.3145, -3.3145, 2.6488], [3.3145, 3.3145, -2.6488]], "fractional_sites": [["Zr", 0.6576, 0.1576, 0.8152], ["Zr", 0.1576, 0.3424, 0.5], ["Zr", 0.8424, 0.6576, 0.5], ["Zr", 0.3424, 0.8424, 0.1848], ["Si", 0.25, 0.25, 0.0], ["Si", 0.75, 0.75, 0.0]]}, "notes_on_the_results": {"doubts": ["For a field along at least one axis, the Hall coefficient's sign depends on the scattering.", "In r²SCAN its bands' parts of the mean Hall coefficient for equal paths nearly cancel, so unequal scattering could change even its sign.", "In r²SCAN its ρλ differs 2.4-fold between directions, so a polycrystal's Hall coefficient can lie far from this mean."]}, "run_times": ["r²SCAN relaxation of the crystal, with a search for lower electronic states, in our DFT code (6 atoms): 308 s on 32 vCPUs (AMD EPYC).", "r²SCAN Fermi sheets at 295 K, with their orbits in a magnetic field, in our DFT code (6 atoms): 424 s on 16 vCPUs (AMD EPYC 9755).", "r²SCAN Fermi sheets at 0 K, with their orbits in a magnetic field, in our DFT code, 2 runs (6 atoms): 12 to 36 s each on 16 vCPUs (AMD EPYC, AMD EPYC 9R45).", "PBEsol Fermi sheets at 295 K, with their orbits in a magnetic field, in our DFT code (6 atoms): 249 s on 16 vCPUs (AMD EPYC 9755).", "LAK Fermi sheets at 295 K, with their orbits in a magnetic field, in our DFT code (6 atoms): 325 s on 16 vCPUs (AMD EPYC 9755).", "HSE06 Fermi sheets at 295 K, with their orbits in a magnetic field, in our DFT code (6 atoms): 135 s on 16 vCPUs (AMD EPYC).", "r²SCAN with spin–orbit coupling Fermi sheets at 295 K, with their orbits in a magnetic field, in our DFT code, in which at least one calculation stopped for want of memory: 54 s on 16 vCPUs (AMD EPYC).", "r²SCAN with spin–orbit coupling Fermi sheets at 295 K, with their orbits in a magnetic field, in our DFT code (6 atoms): 31 s on 16 vCPUs (AMD EPYC).", "r²SCAN phonons and their Hall coefficient, in our DFT code (6 atoms): 2,537 s on 32 vCPUs (Intel Xeon).", "r²SCAN with spin–orbit coupling Fermi sheets at 295 K, for the sum over their triangles, in our DFT code (6 atoms): 36 s on 16 vCPUs (AMD EPYC)."]}